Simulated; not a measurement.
{"formula": "Ba2In3Al5", "space_group": "P-4m2", "property": "relaxed structure and formation energy", "method": {"name": "r²SCAN", "program": "dft", "known_error": "On alloys and other crystals with few anions or none in our tests, it missed measured formation enthalpies by 0.05 eV per atom and volumes by 1.5% on average. Its competing phases and elements may have used any of our builds. Put on one zero, their energies agreed within 0.13 meV per atom in nine of ten, but about one magnetic run in fifty ended in another state."}, "notes": ["A learned potential took the relaxation's first steps, and DFT finished it. No distortion of lower symmetry was looked for, except any that an order of spins or orbitals brings, so the crystal may be unstable against one.", "The hull is built from a list of measured and predicted phases of these elements, in the same method. Most of those were relaxed by a learned potential and then loosely by DFT, which in a few left the potential's cell as it was.", "The states at the Fermi level are averaged over about 0.1 eV.", "A label such as In1 counts that element's sites, in the structure's order.", "The formation energy is relative to bcc Ba, tetragonal In and fcc Al.", "Our list of phases has no other structure of this formula, so none was compared."], "values": {"formation_energy_eV_per_atom": -0.345, "energy_above_hull_meV_per_atom": 22, "cohesive_energy_eV_per_atom": 3.27, "band_gap_eV": 0.0, "states_at_fermi_level_per_eV_per_atom": 0.22, "unenhanced_sommerfeld_coefficient_mJ_per_K2_per_mol_of_atoms": 0.52, "density_g_per_cm3": 4.82, "volume_Å3_per_atom": 25.96, "magnetic_order": "none", "dimensions_of_bonding": 3, "is_polar": false, "nearest_neighbours_Å": {"Al–Al": 2.74, "In–Al": 2.76, "In–In": 2.89, "Ba–In": 3.61}, "neighbours": {"Ba": "6 In (4 at 3.61 and 2 at 3.85 Å) and 10 Al (4 at 3.62, 4 at 3.65 and 2 at 3.85 Å)", "In1": "4 In at 2.89 Å, 4 Al at 3.34 Å and 4 Ba at 3.85 Å [distorted cuboctahedron]", "In2": "3 Al (1 at 2.76 and 2 at 2.89 Å), 2 In at 2.89 Å and 4 Ba at 3.61 Å", "Al1": "8 In (4 at 2.89 and 4 at 3.34 Å) and 4 Ba at 3.85 Å [distorted cuboctahedron]", "Al2 and Al3": "4 Al at 2.74 Å and 4 Ba at 3.65 Å [4 more Al at 3.34 Å]", "Al4": "4 Al at 2.74 Å, 1 In at 2.76 Å and 4 Ba at 3.62 Å"}, "lowest_mixture_of_other_formulas": [{"formula": "BaAl4", "space_group": "I4/mmm", "share_of_atoms": 0.625, "formation_energy_eV_per_atom": -0.28, "structure_is_from": "the Materials Project"}, {"formula": "BaIn4", "space_group": "I4/mmm", "share_of_atoms": 0.375, "formation_energy_eV_per_atom": -0.513, "structure_is_from": "the Materials Project"}], "energy_above_that_mixture_meV_per_atom": 22}, "structure": {"cell": {"a": 4.722, "c": 11.643}, "sites": [["Ba", "2g", 0, 0.5, 0.2609], ["In", "1a", 0, 0, 0], ["In", "2g", 0, 0.5, 0.8566], ["Al", "1b", 0.5, 0.5, 0], ["Al", "1c", 0.5, 0.5, 0.5], ["Al", "1d", 0, 0, 0.5], ["Al", "2g", 0, 0.5, 0.6191]], "relaxed_in": "r²SCAN", "before_relaxation": {"source": "a calculated one from the Alexandria database", "space_group": "P-4m2", "cell": {"a": 4.726, "c": 11.777}, "sites": [["Ba", "2g", 0, 0.5, 0.263], ["In", "1a", 0, 0, 0], ["In", "2g", 0, 0.5, 0.8548], ["Al", "1b", 0.5, 0.5, 0], ["Al", "1c", 0.5, 0.5, 0.5], ["Al", "1d", 0, 0, 0.5], ["Al", "2g", 0, 0.5, 0.6175]]}}, "notes_on_the_results": {"notes": ["The relaxed crystal is itself among the listed phases, one from Alexandria.", "No moments survive from a start with parallel spins.", "It has no gap, as the valence and conduction bands overlap, by at least 0.52 eV."]}, "run_times": {"relaxation_and_ground_state": ["The learned potential PET-MAD, first guess at the structure, which DFT may not use (10 atoms): 14 s on 4 vCPUs (AMD EPYC).", "r²SCAN single point, 4 runs (10 atoms): from 10 s (128 k-points, light settings) to 23 s (384 k-points) on 4 vCPUs (AMD EPYC), summing to 67 s.", "r²SCAN relaxation, 2 runs (10 atoms, 5 steps): 10 s (144 k-points) and 15 s (384 k-points) on 16 vCPUs (AMD EPYC).", "r²SCAN single point with band energies, 3 runs (10 atoms, 196 k-points): from 7 s (bands at 69 k-points) to 15 s (bands at 287 k-points) on 16 vCPUs (AMD EPYC), summing to 33 s.", "r²SCAN single point with band energies (10 atoms, 196 k-points, bands at 52 k-points): 23 s on 4 vCPUs (AMD EPYC).", "Together these used 22 vCPU-minutes."]}}